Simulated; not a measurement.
{"series": "A molecule breaks one of a surface atom's bonds (the etchant: F₂; the proton's relay: none; the surface: Si(100)-(2×1), with one F on each dimer atom; the site: 1; the atom's end groups: F₂; the atom's bonds to the solid: 2; the earlier steps: 1 × F₂; the kind of bond: one to the solid)", "what_changes": "the atom's replaced neighbours, and where an atom has unlike bonds the one that breaks", "about": "These values are gathered from the members' own records, and the series may have further members that aren't given here. A pair of members is compared in the methods that have both. The methods disagree on it if two put it in opposite orders, each by more than any stated margin, and it's otherwise too close to tell if one is within that margin. Signs are counted likewise. A percentage is null where the mean size is within the margin. Agreement between methods doesn't show that they're right.", "quantities": [{"quantity": "the adsorption energy, in eV", "methods_and_checks": ["Plane-wave PAW DFT on slabs in the DFT code, with no zero-point terms. A learned potential proposed the structures, r²SCAN+rVV10 converged them, and any other method is a single point on those. Where 17 saddles from the same search were set against experiments, mostly for small molecules on silicon and metals, r²SCAN+rVV10's energy from the gas was off by 0.38 eV on average (70% of their mean size), and too low in 16. Against seven measured activation energies of eliminations from silanes, halodisilanes and germanes in the gas, r²SCAN+rVV10 with zero-point terms was off by 0.18 eV on average (8%), and missed our mark on the changes between like reactions (0.28 eV off, or about 100% of their mean size). On those molecules ωB97M-V (7%) and CCSD(T) (5%) met our marks. The highest step of one atom's removal didn't predict the measured activation energies of eight whole etches of Si and SiO₂, and missed our mark. Three of those, all by halogens or their atoms, had a stage for which no path to a stable product was found, and the other five were off by 0.8 eV on average (about 80%). RPBE has no dispersion term, so can put a state that dispersion binds, as it does a large adsorbed molecule, far too high. The methods' agreement is therefore also counted without it."], "members": [{"member": "1 Ge, bond to *Ge (a back bond)", "note": "Its own record lists a doubt. A search for the etchant's first reaction there has a record of its own. In its product one of the etchant's halogens bridges two atoms.", "r²SCAN+rVV10": -0.19, "HSE06-D3(BJ)": -0.04, "rev-vdW-DF2": -0.11, "RPBE": 0.16}, {"member": "2 Ge, bond to *Ge (a back bond)", "note": "Its own record lists a doubt. A search for the etchant's first reaction there has a record of its own.", "r²SCAN+rVV10": -0.18, "HSE06-D3(BJ)": -0.03, "rev-vdW-DF2": -0.1, "RPBE": 0.17}], "agreement": {"margin": 0.03, "all methods but RPBE": {"on_each_member's_sign": {"agree": 1, "disagree": 0, "too_close_to_tell": 1}, "on_each_pair's_order": {"agree": 0, "disagree": 0, "too_close_to_tell": 1}}, "all methods": {"on_each_member's_sign": {"agree": 0, "disagree": 2}, "on_each_pair's_order": {"agree": 0, "disagree": 0, "too_close_to_tell": 1}}, "HSE06-D3(BJ) against r²SCAN+rVV10": {"on_each_member's_sign": {"agree": 1, "disagree": 0, "too_close_to_tell": 1}, "on_each_pair's_order": {"agree": 0, "disagree": 0, "too_close_to_tell": 1}, "mean_difference": 0.15, "mean_absolute_difference_as_percent_of_the_mean_size": 81.1, "mean_absolute_difference_in_changes_between_members_as_percent_of_their_mean_size": null}, "rev-vdW-DF2 against r²SCAN+rVV10": {"on_each_member's_sign": {"agree": 2, "disagree": 0}, "on_each_pair's_order": {"agree": 0, "disagree": 0, "too_close_to_tell": 1}, "mean_difference": 0.08, "mean_absolute_difference_as_percent_of_the_mean_size": 43.2, "mean_absolute_difference_in_changes_between_members_as_percent_of_their_mean_size": null}, "RPBE against r²SCAN+rVV10": {"on_each_member's_sign": {"agree": 0, "disagree": 2}, "on_each_pair's_order": {"agree": 0, "disagree": 0, "too_close_to_tell": 1}, "mean_difference": 0.35, "mean_absolute_difference_as_percent_of_the_mean_size": 189.2, "mean_absolute_difference_in_changes_between_members_as_percent_of_their_mean_size": null}}}, {"quantity": "the reaction energy, in eV", "methods_and_checks": ["Plane-wave PAW DFT on slabs in the DFT code, with no zero-point terms. A learned potential proposed the structures, r²SCAN+rVV10 converged them, and any other method is a single point on those. Where 17 saddles from the same search were set against experiments, mostly for small molecules on silicon and metals, r²SCAN+rVV10's energy from the gas was off by 0.38 eV on average (70% of their mean size), and too low in 16. Against seven measured activation energies of eliminations from silanes, halodisilanes and germanes in the gas, r²SCAN+rVV10 with zero-point terms was off by 0.18 eV on average (8%), and missed our mark on the changes between like reactions (0.28 eV off, or about 100% of their mean size). On those molecules ωB97M-V (7%) and CCSD(T) (5%) met our marks. The highest step of one atom's removal didn't predict the measured activation energies of eight whole etches of Si and SiO₂, and missed our mark. Three of those, all by halogens or their atoms, had a stage for which no path to a stable product was found, and the other five were off by 0.8 eV on average (about 80%). RPBE has no dispersion term, so can put a state that dispersion binds, as it does a large adsorbed molecule, far too high. The methods' agreement is therefore also counted without it."], "members": [{"member": "1 Ge, bond to *Ge (a back bond)", "note": "Its own record lists a doubt. A search for the etchant's first reaction there has a record of its own. It's to the lowest product found. The first search's product gives -6.99 eV in r²SCAN+rVV10.", "r²SCAN+rVV10": -7.27, "HSE06-D3(BJ)": -6.93, "rev-vdW-DF2": -6.84, "RPBE": -6.17, "ωB97M-V": -7.32}, {"member": "2 Ge, bond to *Ge (a back bond)", "note": "Its own record lists a doubt. A search for the etchant's first reaction there has a record of its own.", "r²SCAN+rVV10": -7.24, "HSE06-D3(BJ)": -6.91, "rev-vdW-DF2": -6.82, "RPBE": -6.16, "ωB97M-V": -7.29}, {"member": "3 Ge, bond to *Ge (a back bond)", "note": "Its own record lists a doubt. A search for the etchant's first reaction there has a record of its own. It's to the lowest product found. The first search's product gives -7.04 eV in r²SCAN+rVV10. In the lowest product one of the etchant's atoms bridges two others.", "r²SCAN+rVV10": -7.23, "HSE06-D3(BJ)": -6.89, "rev-vdW-DF2": -6.81, "RPBE": -6.15, "ωB97M-V": -7.28}, {"member": "none, bond to *Si (a back bond)", "note": "Its own record lists a doubt. A search for the etchant's first reaction there has a record of its own. It's to the lowest product found. The first search's product gives -7.54 eV in r²SCAN+rVV10.", "r²SCAN+rVV10": -7.9, "HSE06-D3(BJ)": -7.57, "rev-vdW-DF2": -7.42, "RPBE": -6.73, "ωB97M-V": -8.0}], "agreement": {"margin": 0.03, "all methods but RPBE": {"on_each_member's_sign": {"agree": 4, "disagree": 0}, "on_each_pair's_order": {"agree": 3, "disagree": 0, "too_close_to_tell": 3}}, "all methods": {"on_each_member's_sign": {"agree": 4, "disagree": 0}, "on_each_pair's_order": {"agree": 3, "disagree": 0, "too_close_to_tell": 3}}, "HSE06-D3(BJ) against r²SCAN+rVV10": {"on_each_member's_sign": {"agree": 4, "disagree": 0}, "on_each_pair's_order": {"agree": 4, "disagree": 0, "too_close_to_tell": 2}, "mean_difference": 0.335, "mean_absolute_difference_as_percent_of_the_mean_size": 4.5, "mean_absolute_difference_in_changes_between_members_as_percent_of_their_mean_size": 2.0}, "rev-vdW-DF2 against r²SCAN+rVV10": {"on_each_member's_sign": {"agree": 4, "disagree": 0}, "on_each_pair's_order": {"agree": 3, "disagree": 0, "too_close_to_tell": 3}, "mean_difference": 0.438, "mean_absolute_difference_as_percent_of_the_mean_size": 5.9, "mean_absolute_difference_in_changes_between_members_as_percent_of_their_mean_size": 9.3}, "ωB97M-V against r²SCAN+rVV10": {"on_each_member's_sign": {"agree": 4, "disagree": 0}, "on_each_pair's_order": {"agree": 4, "disagree": 0, "too_close_to_tell": 2}, "mean_difference": -0.0625, "mean_absolute_difference_as_percent_of_the_mean_size": 0.8, "mean_absolute_difference_in_changes_between_members_as_percent_of_their_mean_size": 7.4}, "RPBE against r²SCAN+rVV10": {"on_each_member's_sign": {"agree": 4, "disagree": 0}, "on_each_pair's_order": {"agree": 3, "disagree": 0, "too_close_to_tell": 3}, "mean_difference": 1.11, "mean_absolute_difference_as_percent_of_the_mean_size": 14.9, "mean_absolute_difference_in_changes_between_members_as_percent_of_their_mean_size": 14.2}}}]}